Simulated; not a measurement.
{"formula": "SrAl4O7", "space_group": "C2/c", "property": "infrared spectrum", "method": {"name": "r²SCAN, from the harmonic vibrations at Γ and the Born charges", "program": "dft", "known_error": "In our tests of r²SCAN on 200 measured infrared and Raman lines of 41 crystals, half of the frequencies were within 1.6% and nine in ten within 7%, soft ones worst, but no intensity was compared with a measurement."}, "notes": ["By symmetry, the optical modes are 17Ag + 19Bg, seen in Raman spectra alone; and 16Au + 17Bu, seen in infrared spectra alone.", "The lines are at their harmonic, transverse frequencies. Stability away from Γ wasn't calculated. Only some are described one by one, mostly the strongest. Intensities are areas, averaged over directions and for a mole of the formula as it's written. A relative one has the largest as 100, and is null where symmetry forbids the line. Brackets give the direction of the field that is absorbed. Only the main shares of the kinetic energy are given. A line with no motion named may still stretch bonds.", "The remaining notes are on the crystal's structure and ground state.", "The gap in r²SCAN is typically 20 to 30% too narrow, by our tests."], "values": {"infrared_active_lines": 33, "strongest_line_cm-1": 757, "its_intensity_km_per_mol": 1288, "total_intensity_km_per_mol": 7529, "highest_polar_longitudinal_frequency_cm-1": 1016, "lines": [{"frequency_cm-1": 100, "symmetry": "Bg", "relative_intensity": null, "raman_active": true, "kinetic_energy": "Sr 47%, O 39%"}, {"frequency_cm-1": 168, "symmetry": "Bu (⊥ b)", "relative_intensity": 27, "raman_active": false, "kinetic_energy": "O 79%, Sr 19%"}, {"frequency_cm-1": 387, "symmetry": "Bu (⊥ b)", "relative_intensity": 25, "raman_active": false, "kinetic_energy": "O 69%, Al 30%"}, {"frequency_cm-1": 550, "symmetry": "Bu (⊥ b)", "relative_intensity": 36, "raman_active": false, "kinetic_energy": "Al 52%, O 48%"}, {"frequency_cm-1": 675, "symmetry": "Bu (⊥ b)", "relative_intensity": 65, "raman_active": false, "kinetic_energy": "O 73%, Al 27%", "motion": "stretches Al–O"}, {"frequency_cm-1": 757, "symmetry": "Bu (⊥ b)", "relative_intensity": 100, "raman_active": false, "kinetic_energy": "O 74%, Al 26%", "motion": "stretches Al–O"}, {"frequency_cm-1": 825, "symmetry": "Bu (⊥ b)", "relative_intensity": 65, "raman_active": false, "kinetic_energy": "O 72%, Al 28%", "motion": "stretches Al–O"}, {"frequency_cm-1": 863, "symmetry": "Au (∥ b)", "relative_intensity": 26, "raman_active": false, "kinetic_energy": "O 81%, Al 19%", "motion": "stretches Al–O"}, {"frequency_cm-1": 921, "symmetry": "Au (∥ b)", "relative_intensity": 78, "raman_active": false, "kinetic_energy": "O 79%, Al 21%", "motion": "stretches Al–O"}, {"frequency_cm-1": 963, "symmetry": "Bu (⊥ b)", "relative_intensity": 0, "raman_active": false, "kinetic_energy": "O 76%, Al 24%", "motion": "stretches Al–O"}], "all_absorbing_lines_cm-1": [120, 153, 157, 168, 178, 191, 215, 252, 272, 308, 308, 318, 343, 357, 384, 387, 414, 441, 527, 550, 582, 625, 640, 675, 685, 730, 737, 757, 825, 863, 894, 921, 963], "their_relative_intensities": [6, 1, 9, 27, 1, 0, 0, 0, 13, 3, 4, 0, 2, 8, 0, 25, 7, 17, 21, 36, 1, 23, 7, 65, 1, 22, 0, 100, 65, 26, 16, 78, 0]}, "structure": {"cell": {"a": 13.058, "b": 9.03, "c": 5.549, "beta": 106.17}, "sites": [["Sr", "4e", 0, 0.1894, 0.25], ["Al", "8f", 0.1214, 0.4402, 0.7654], ["Al", "8f", 0.1686, 0.0867, 0.7941], ["O", "4e", 0, 0.4749, 0.25], ["O", "8f", 0.119, 0.0377, 0.045], ["O", "8f", 0.1249, 0.259, 0.6704], ["O", "8f", 0.1903, 0.445, 0.097]], "relaxed_in": "r²SCAN", "starting_structure": "a measured one from the Crystallography Open Database"}, "ground_state": {"method": "r²SCAN", "program": "dft", "energy_above_hull_meV_per_atom": 12, "magnetic_order": "none"}, "notes_on_the_results": {"notes": ["The Born charges, as means over directions and each element's atoms, are 2.40 for Sr, 2.58 for Al and −1.82 for O."]}, "run_times": {"this_property": ["r²SCAN DFPT Γ-point phonons, permittivity and Born charges with their ground state (24 atoms, 32 k-points, 64-point k-mesh for the field's response in a reduced basis): 5.2 min on 16 vCPUs (AMD EPYC)."]}}